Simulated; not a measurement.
{"film": "HfN", "face": "HfN(100)", "precursor": "Hf(CH3O)(MeCp)2(CH3)", "co_reactants": ["NH3"], "abbreviations": {"MeCpH": "1-methylcyclopentadiene, C6H8", "MeCp": "methylcyclopentadienyl, C6H7"}, "about": "A calculated cycle of thermal atomic layer deposition (ALD), in growth on one face of the film itself, so it says nothing of nucleation on another material. Its values are calculated, and use a measurement only where they say so. The precursor and the process may never have been tried, and volatility wasn't calculated. * marks an adsorbed species, (g) a gas and (s) a solid. Formulas show which atoms are joined, and no multiple bonds.", "caveat": "In rev-vdW-DF2's tests of this slab with Cl, CO and an adatom, a finer k-mesh than the energies' moved an energy of adsorption by up to 0.02 eV (1.1%), a wider cell (where the site was the same) by 0.01 eV (0.6%), and more held layers by 0.07 eV (3.0%), where the percentages are of those energies' mean size. Its low work function can bring the program's warning of density in the vacuum, but 7.5 Å more vacuum moved the energies of NH₃, NH₂ and Br by at most 0.001 eV (0.1% of their binding). Vibrations are taken on a rigid slab, so by the reduced mass the stretch of a bond to one of its N, other than H's, can be a quarter or more too low.", "series": ["Thermal ALD on HfN(100) with NH3, in which the metal's precursor changes", "Thermal ALD on HfN(100) from Hf(CH3O)(MeCp)2(CH3), in which the co-reactant changes", "Thermal ALD from Hf(CH3O)(MeCp)2(CH3) and NH3, in which the film or its face changes"], "conditions": "Hf(CH3O)(MeCp)2(CH3) at 10 Pa for 2 s, then NH3 at 100 Pa for 10 s, each followed by 5 s in vacuum.", "method": {"slab": "The slab was cut from the crystal at rev-vdW-DF2's lattice (a = 4.529 Å), and is 6.9 Å thick, with its lowest 50% of atoms held and Hf and N outermost. In rev-vdW-DF2 it had the lowest surface energy of 6 endings with the film's own formula, of 6 low-index faces that aren't polar, each in its smallest cell.", "dft": "Plane-wave PAW DFT in our DFT code. Each adsorbed fragment and each step was calculated alone on a slab about 11 to 14 Å wide. Learned potentials proposed poses and paths, and rev-vdW-DF2 gave the structures and the adsorbates' harmonic vibrations. r²SCAN+rVV10, optB88-vdW and RPBE are single points on those. optB88-vdW is close kin to rev-vdW-DF2, so their agreement shows little. RPBE has no dispersion, and can leave a molecule unbound on those structures, which acts as a false barrier to its landing, so its kinetics means little for bulky precursors.", "network": "The steps were listed by rule: the loss of each ligand, the scissions of small fragments, chosen transfers of H and of ligands, and the ways to volatile products. A step outside that list may be faster. A metal complex or silane that any of our cycles doses is taken only in the pose in which it lands, even where a step makes it on the face. Some have a form that is lower by 0.2 to about 2 eV, so such a step can be far too slow. A larger ligand breaks down only by the one or two routes that a rough search with the learned potential PET-MAD found easiest, and takes H in one order. That choice matters: for one Ru precursor, adding other cycles' carbon fragments cut the growth 7 to 600 times, and the precursor's own deposition thousands of times. On a nitride the metal can also take one NH3, or a fragment of it, which may have fewer H as ligands leave. It keeps that while its other ligands leave in one assumed order. The metal and its N then join a nitride as at a kink, bare or with one adsorbed O, or in the further run with one halogen, and nitrides can grow in every run. No N bridges two adsorbed metal atoms, and the slab's own N can be bonded to, but leaves only by way of the solid. An amine or a hydrazine gives the metal N only by breaking on the face. For crowding, species with only N, H and the metal count as a co-reactant's, whichever reactant brought their N.", "rates": "Harmonic transition-state theory, on the adsorbates' own modes less a saddle's lowest, with those under 50 cm⁻¹ raised to that, and ideal gases with their full entropy. There's no tunnelling, and equivalent paths count once. Diffusion and a molecule's landing in its adsorbed state are assumed to have no barrier. An atom joins or leaves a solid, with no barrier, as a bare adatom. On a flat face a lone one usually lies well above the solid, so the last ligand may leave more easily at a real step or island. A metal atom can also do so with one of the face's O, as at a kink, and in a further run with one halogen. Either can give etching, which may or may not be real. Where DFT's layers of a compound film's own elements, or of Al or Zn, gather into islands, atoms also pass straight between those and the solids, which can speed etching as well as growth, though a step's values are a lone adatom's. Other atoms first have to leave theirs.", "simulation": "Our own mean-field rate equations, with 15 sites a nm² and nothing fitted to measurements, ran from the clean face for up to 100 cycles. Residues can go on building up for thousands, so even a growth that isn't marked as still changing may later fall, or stop. By-products never return, one with a metal, Si or B but no C or H leaves no faster than its vapour pressure in that functional allows (where it isn't also a reactant, and the calculated solids and 100 Pa of O2 can make it up; RPBE's is often many powers of ten above the others', and can give false etching), and the face keeps its structure. In a cycle, residues stay on top and block the face, and a solid that their chemical potentials favour is only noted. The precursor was also run by itself, on the steps that all its cycles on this face share, and once more with its metal's carbides, nitrides, oxides and phosphides free to grow and one atomic layer of the film within reach. Any carbon of its own can also become graphite, with no barrier, in a third such run, and in no other. In those three its own O, and its N except on a nitride, are crowded as its other fragments are. No other solid has a surface of its own, so the model can miss the growth of an oxide that ends a real window. The cycles ended sooner only where they repeated exactly, or were very slow to integrate. Any others are marked as still changing if their deposit varied by over 5% plus 0.005 atoms a nm² in the last 30, unless they swing. A swing's mean can depend on the time steps. The metal and each calculated compound of the film's two elements can grow, with no barrier to nucleation or to mixing, though a bare metal atom reaches a compound only through its pure solid, and one atomic layer of the earlier film can react in each cycle, or in the whole of a reactant's run by itself. Many windows rest on that depth. Bare foreign adatoms that are under 1e-20 a site name no solid, unless the face also holds islands of them, or bare carbon chains.", "crowding": "A fragment's binding weakens as in DFT's layers of it, or of one with the same two or more atoms other than H, and steeply beyond the densest, which a small cell can make too sharp for a large ligand. Any other, and NH3, is raised by the layer's spreading pressure times its van der Waals footprint, and if it's volatile by at most its binding. Any attraction in DFT's layers is left out, unless single atoms gather into islands. A gas with a calculated vapour pressure counts as volatile above 1e-4 Pa, a sharp switch that can itself start or stop the growth. Only this cycle's own layers lend their curves, so another cycle on this face may crowd the same fragment differently. A molecule that may lie on top of the layer takes almost no room, so one that evaporates slowly can pile up past a layer. A metal complex's saddle is raised as its reactants are, and any other by the mean of its two sides. There are no hydrogen bonds between unlike species, so NH3 and H2O are hindered too much. In 5678 of our rev-vdW-DF2 calculations of a fragment or a saddle in a layer of another, made after this rule was chosen, the mean rise was 0.52 eV, and 0.80 eV by this rule, whose mean error was 0.50 eV (77% of the rises' mean size). 40% of those layers were of O, CO, Cl or F, and 75% on pure metals. A full layer can jam, since a step's products need their whole size in it, which can give a false lack of growth. Growth can be very sensitive to those sizes: making one residue 7% smaller cut one cycle's a hundredfold, and giving fragments that differ only in H their own sizes, in place of one, moved some onsets by over 200 K, in several functionals alike. The model also assumes that H crowds only H, that bare metal atoms crowd only each other, that a co-reactant's own O, N, halogen, Si, B, Al or Zn species crowd only each other (but for O beside a halide or oxide precursor), and that all the rest crowd each other. In DFT's layers those groups do crowd each other. The assumption stands in for a real layer's defects and for reactions on top of it, so the groups' amounts can add up to more than a real face holds. One further run has a single group. Where a layer was calculated in two cells, and its lone fragment binds more strongly in the wider one than in the narrower, that gain is left out, as is any smaller repulsion."}, "checks_against_measurements": ["This model missed our pass mark against published processes (70% of each outcome right, and temperatures within 50 K, better than guessing their median and 75% in order). So did an earlier version, whose cases guided its changes. It ran at its own doses, on flat faces, and is fitted to no case, but wasn't built blind to any. Growth counted, self-limited or not, at any temperature that the paper tried, unless one foreign solid stayed favoured. The figures are rev-vdW-DF2's. Its new cases are too few for a pass. Of 6 processes that grew the metal, it grew it in 3, but all of those are just old cases with one more dose. In 6 that grew an oxide or a nitride, it grew no metal, but nothing else either. For 7 precursors, its temperatures of decomposition were a mean 219 K from the published ones (42% of the absolute temperature; +162 K with its sign), or 120 K (23%; +40 K) if their carbon can become graphite, against 85 K for guessing their median. Many of the published ones are only upper bounds, and one is disputed. On the old cases, which are no test of the changes, it grew the metal in 19 of the 24 that did (RPBE in 4, and rev-vdW-DF2 in 2 if every adsorbate crowds every other), and wrongly in 3 of the 11 that didn't. It was off by 78 K (16%; +58 K) in 18 lowest reported temperatures of growth, against 47 K for guessing, and by 267 K (50%; +255 K) in 8 of decomposition, or 126 K (24%; +37 K) with graphite, against 86 K. Temperatures outside 50 to 650 °C count as those ends, and without graphite 9 of the 15 precursors didn't decompose below 650 °C. Most of the processes that grew the metal burn the ligands of Ru, Rh or Ir, and none confirms the model's growth from a chloride, or of a silicide or an aluminide.", "The model also missed our pass mark on published processes for Co, Cu, Ni, Pt, W and four nitrides, with no silicide or aluminide among them. They were listed beforehand, but the model was then changed after runs on closely related cycles, and a few weren't calculated. In rev-vdW-DF2 it grew the metal in 13 of 15 that did (7 if every adsorbate crowds every other, and 4 in RPBE), though two of those were only a Cu precursor's own decomposition. The count stayed at 13 until more of nitrogen's steps were added, which made it 14, but that came after these results had been seen, so the gain is no test. It grew the metal in just 2 of 12 more that had been set aside as poorer tests. It grew a conducting nitride in 2 of 10 that did, and only from 450 °C. Of 28 that gave an oxide, another nitride or nothing, it wrongly grew the conductor in 11 (4 with that crowding), and nothing in 14. With O₂ or O₃ as the only co-reactant, all 12 processes of Co, Cu, Ni and W really gave oxides, but it gave the metal in 7. It was off by a mean 122 K (23% of the absolute temperature; +89 K with its sign) in 11 lowest reported temperatures of growth, most of all on the nitrides, against 79 K for guessing their median. In 11 temperatures of decomposition, many only bounds and none on Cu or Ni, it was off by 264 K (51%; +264 K), or 135 K (26%; +84 K) with graphite, against 66 K. Those figures count as 650 °C the 2 that didn't grow below that, and the 7 that didn't decompose (1 with graphite).", "Against the tabulated enthalpies of 26 whole reactions of 12 precursors (halides, carbonyls and RuO₄), for each molecule of precursor, the mean absolute error was 1.57 eV (47% of the mean size) in rev-vdW-DF2, 1.59 (47%) in r²SCAN+rVV10, 1.94 (57%) in optB88-vdW and 1.76 (52%) in RPBE. Every one was too far uphill in every method, so the methods' spread doesn't show this error. VASP repeated three of them in all but RPBE, and was a further 0.05 to 0.36 eV uphill (2% to 13% of the error). In rev-vdW-DF2, 93 differences between them of over 0.3 eV (5.1 on average) were 15% off, and 95% had the right sign. So rev-vdW-DF2 missed our pass mark (0.5 eV and 15%). For 3 that burn two precursors' ligands, the mean absolute error was 5.53 eV (8.9% of the mean size) in rev-vdW-DF2, 4.46 (7.1%) in r²SCAN+rVV10, 5.67 (9.1%) in optB88-vdW and 4.88 (7.8%) in RPBE. So rev-vdW-DF2 missed our pass mark (the same).", "Against 15 barriers of small molecules on Ru, Rh, Ir and NiAl, derived from measurements (three are those of functionals that match molecular beams, one of them RPBE), the mean absolute error was 0.41 eV (46% of the mean size) in rev-vdW-DF2, 0.50 (55%) in r²SCAN+rVV10, 0.35 (39%) in optB88-vdW and 0.16 (18%) in RPBE. On average rev-vdW-DF2 put the 7 from the gas 0.56 eV (77%) too low, the 5 splittings on the surface 0.29 eV (31%) too low and the 3 recombinations 0.28 eV (22%) too high. In rev-vdW-DF2, 29 differences between them of over 0.2 eV (0.87 on average) were 58% off, and 86% had the right sign. So rev-vdW-DF2 missed our pass mark (0.2 eV and 25%, with differences under 50% off and 85% right in sign). RPBE met it. Trends between faces are barely tested. No measured case had a halogen, a precursor or a large ligand, or was on Mo or a silicide.", "Against 9 binding energies of H, O and small molecules on Ru, Rh and Ir, derived from measurements, the mean absolute error was 0.33 eV (29% of the mean size) in rev-vdW-DF2, 0.49 (43%) in r²SCAN+rVV10, 0.33 (29%) in optB88-vdW and 0.29 (25%) in RPBE. In rev-vdW-DF2, all of them were too strong. RPBE's error is mostly that of NH₃ and two alkanes, which it binds too weakly or not at all. In rev-vdW-DF2, 7 differences between them of over 0.2 eV (0.61 on average) were 25% off, and 100% had the right sign. So rev-vdW-DF2 missed our pass mark (0.2 eV and 25%, with differences under 50% off and 85% right in sign). Trends between faces are barely tested. No measured case had a halogen, a precursor or a large ligand, or was on Mo or a compound."], "this_network": {"fragments": 106, "steps": {"with a saddle": 183, "with no saddle on their lowest proposed path": 3, "with an estimated top": 17, "left out for want of a value": 1}, "layers": 18, "left_out": ["Hf(CH3O)(MeCp)2(CH3)* + H* → Hf(CH3O)(MeCp)(CH3)* + MeCpH*"]}, "how_steps_are_given": "Each functional's list is the reaction energy and the barrier (electronic, in eV), and log10 of the rate constant per second at 200, 300 and 400 °C. All are for the bare face, and count from reactants that lie apart, so crowding changes them. A rate is the constant times each reactant's coverage, and a landing's is for one site at its dose's pressure. The bonds and the prefactor are rev-vdW-DF2's, and the prefactor goes with the electronic barrier at 300 °C. The lists of fastest steps rank only scissions, chosen transfers and desorption, and not additions or most other reverse steps, which may be faster.", "cycle": {"simulation": "rev-vdW-DF2's at 325 °C", "outcome": "unlimited growth, off the film's composition, with solid C favoured", "its last cycle's balance for each Hf atom, to two figures, without traces but with side reactions, which an endless supply of gas can make huge": "Hf(CH3O)(MeCp)2(CH3)(g) + 15 NH3(g) → 0.33 Hf3N4(s) + 2 cyclo[C(CH2)CHCHCHCH](g) + 0.46 C2H4(g) + CO(g) + 25 H2(g) + 6.8 N2(g) + 0.072 CH3(g)", "doubt": "For its gases to leave at 325 °C, the model's crowding has to weaken their binding: cyclo[C(CH2)CHCHCHCH]'s by at least 1.0 eV. On a real face they may stay, or react in another way.", "route": "One closed route along that cycle's net flows, for one unit of Hf3N4. Others run beside it, so its net reaction needn't be the balance.", "net": {"reaction": "3 Hf(CH3O)(MeCp)2(CH3)(g) + 4 NH3(g) → Hf3N4(s) + 6 cyclo[C(CH2)CHCHCHCH](g) + 3/2 C2H4(g) + 3 CO(g) + 15 H2(g)", "electronic energy, and free energy at 200, 300 and 400 °C with each gas at 1 bar, in eV": {"rev-vdW-DF2": [16.33, 1.36, -1.0, -3.39], "r²SCAN+rVV10": [18.61, 3.64, 1.27, -1.12], "optB88-vdW": [15.75, 0.78, -1.59, -3.98], "RPBE": [15.46, 0.49, -1.88, -4.27]}, "agreement": "The functionals disagree on the sign at 300 °C, where they differ by up to 3.15 eV, or 220% of its mean size."}, "doses": [{"dose": "Hf(CH3O)(MeCp)2(CH3)", "sum": "3 Hf(CH3O)(MeCp)2(CH3)(g) + 2 NH2* + 2 NH* → Hf3N4(s) + 6 cyclo[C(CH2)CHCHCHCH](g) + 3/2 C2H4(g) + 3 CO(g) + 12 H2(g)", "steps": [{"step": "Hf(CH3O)(MeCp)2(CH3)(g) → Hf(CH3O)(MeCp)2(CH3)*", "times": "3", "rev-vdW-DF2": [-2.26, 0.0, 3.6, 3.6, 3.5], "r²SCAN+rVV10": [-2.85, 0.0, 3.6, 3.6, 3.5], "optB88-vdW": [-2.52, 0.0, 3.6, 3.6, 3.5], "RPBE": [0.3, 0.3, -6.2, -5.6, -5.1]}, {"step": "Hf(CH3O)(MeCp)2(CH3)* → Hf(CH3O)(MeCp)(CH3)* + (MeCp)*", "times": "3", "note": "Its top isn't a converged saddle, but is held where a learned potential's was.", "rev-vdW-DF2": [-0.88, 0.37, 9.2, 9.9, 10.4], "r²SCAN+rVV10": [-0.96, 0.3, 9.9, 10.5, 10.9], "optB88-vdW": [-0.91, 0.3, 9.9, 10.5, 10.9], "RPBE": [-0.95, 0.24, 10.5, 11.0, 11.3], "log10_prefactor": 13.1}, {"step": "Hf(CH3O)(MeCp)(CH3)* → Hf(MeCp)(CH3)* + CH3O*", "times": "3", "rev-vdW-DF2": [0.51, 1.2, 0.4, 2.5, 4.1], "r²SCAN+rVV10": [0.42, 1.16, 0.9, 3.0, 4.4], "optB88-vdW": [0.48, 1.15, 0.9, 3.0, 4.4], "RPBE": [0.13, 1.12, 1.3, 3.3, 4.7], "bonds_at_the_saddle": "Hf–O 3.34 Å", "log10_prefactor": 13.1}, {"step": "Hf(MeCp)(CH3)* → Hf(MeCp)* + CH3*", "times": "3", "rev-vdW-DF2": [0.82, 1.27, -1.0, 1.4, 3.1], "r²SCAN+rVV10": [0.68, 1.18, -0.1, 2.1, 3.7], "optB88-vdW": [0.71, 1.18, -0.1, 2.2, 3.7], "RPBE": [0.25, 0.99, 2.0, 3.9, 5.2], "bonds_at_the_saddle": "Hf–C 3.88 Å", "log10_prefactor": 12.5}, {"step": "CH3O* → HCHO* + H*", "times": "3", "rev-vdW-DF2": [0.35, 1.43, -1.6, 0.7, 2.4], "r²SCAN+rVV10": [0.05, 1.44, -1.8, 0.6, 2.3], "optB88-vdW": [0.2, 1.39, -1.2, 1.1, 2.7], "RPBE": [0.39, 1.52, -2.6, -0.1, 1.7], "bonds_at_the_saddle": "C–H 2.52 Å", "log10_prefactor": 13.3}, {"step": "HCHO* → HCO* + H*", "times": "3", "rev-vdW-DF2": [0.58, 1.06, 3.2, 4.9, 6.1], "r²SCAN+rVV10": [0.58, 1.13, 2.4, 4.3, 5.6], "optB88-vdW": [0.52, 1.06, 3.2, 4.9, 6.1], "RPBE": [0.57, 1.15, 2.2, 4.1, 5.5], "bonds_at_the_saddle": "C–H 1.77 Å", "log10_prefactor": 14.2}, {"step": "HCO* → CO* + H*", "times": "3", "note": "Its lowest proposed path had no saddle. Any further barrier is the height of a pose on that path over the lowest one.", "rev-vdW-DF2": [0.32, 0.78, 6.6, 8.0, 9.0], "r²SCAN+rVV10": [0.34, 0.88, 5.6, 7.2, 8.3], "optB88-vdW": [0.28, 0.82, 6.2, 7.6, 8.7], "RPBE": [0.1, 0.64, 8.1, 9.3, 10.1], "log10_prefactor": 14.9}, {"step": "CO* → CO(g)", "times": "3", "rev-vdW-DF2": [1.16, 1.16, 3.6, 5.6, 7.0], "r²SCAN+rVV10": [1.28, 1.28, 2.3, 4.5, 6.0], "optB88-vdW": [1.21, 1.21, 3.0, 5.1, 6.5], "RPBE": [0.84, 0.84, 7.0, 8.4, 9.4], "log10_prefactor": 15.8}, {"step": "CH3* → CH2* + H*", "times": "3", "rev-vdW-DF2": [0.74, 1.55, -3.0, -0.3, 1.5], "r²SCAN+rVV10": [0.5, 1.54, -2.9, -0.3, 1.6], "optB88-vdW": [0.63, 1.49, -2.4, 0.1, 1.9], "RPBE": [0.82, 1.69, -4.5, -1.6, 0.5], "bonds_at_the_saddle": "C–H 1.92 Å", "log10_prefactor": 13.3}, {"step": "2 CH2* → C2H4*", "times": "3/2", "rev-vdW-DF2": [-0.79, 0.81, 4.5, 6.1, 7.1], "r²SCAN+rVV10": [-0.55, 1.11, 1.4, 3.5, 4.9], "optB88-vdW": [-0.7, 0.87, 3.9, 5.6, 6.7], "RPBE": [-0.85, 0.92, 3.4, 5.1, 6.3], "bonds_at_the_saddle": "C–C 2.32 Å", "log10_prefactor": 13.2}, {"step": "C2H4* → C2H4(g)", "times": "3/2", "rev-vdW-DF2": [0.98, 0.98, 5.9, 7.7, 8.9], "r²SCAN+rVV10": [1.46, 1.46, 0.8, 3.5, 5.3], "optB88-vdW": [1.14, 1.14, 4.2, 6.3, 7.7], "RPBE": [0.53, 0.53, 10.7, 11.7, 12.3], "log10_prefactor": 16.3}, {"step": "2 NH* → NH2* + N*", "rev-vdW-DF2": [0.31, 0.72, 5.0, 6.1, 6.9], "r²SCAN+rVV10": [0.36, 0.76, 4.6, 5.8, 6.7], "optB88-vdW": [0.39, 0.82, 3.9, 5.3, 6.2], "RPBE": [0.72, 1.11, 0.9, 2.7, 4.0], "bonds_at_the_saddle": "N–H 1.33 Å, N–H 1.31 Å", "log10_prefactor": 12.5}, {"step": "Hf(MeCp)* + NH2* → Hf(MeCp)(NH2)*", "times": "3", "rev-vdW-DF2": [-1.22, 0.26, 10.3, 10.7, 11.0], "r²SCAN+rVV10": [-1.11, 0.35, 9.3, 10.0, 10.4], "optB88-vdW": [-1.15, 0.27, 10.2, 10.7, 11.0], "RPBE": [-0.87, 0.37, 9.1, 9.8, 10.3], "bonds_at_the_saddle": "Hf–N 3.22 Å", "log10_prefactor": 13.0}, {"step": "Hf(MeCp)(NH2)* → Hf(MeCp)(NH)* + H*", "times": "3", "rev-vdW-DF2": [-0.21, 0.71, 6.5, 7.6, 8.3], "r²SCAN+rVV10": [-0.43, 0.74, 6.2, 7.3, 8.1], "optB88-vdW": [-0.38, 0.72, 6.4, 7.5, 8.3], "RPBE": [-0.27, 0.83, 5.2, 6.5, 7.4], "bonds_at_the_saddle": "N–H 1.40 Å", "log10_prefactor": 13.8}, {"step": "Hf(MeCp)(NH)* → Hf(MeCp)N* + H*", "times": "3", "rev-vdW-DF2": [0.56, 1.01, 3.1, 4.8, 5.9], "r²SCAN+rVV10": [0.35, 1.01, 3.1, 4.7, 5.9], "optB88-vdW": [0.4, 1.03, 2.8, 4.6, 5.8], "RPBE": [0.49, 1.06, 2.5, 4.3, 5.5], "bonds_at_the_saddle": "N–H 1.46 Å", "log10_prefactor": 13.6}, {"step": "Hf(MeCp)N* → HfN* + (MeCp)*", "times": "3", "note": "Its top is the highest of several saddles.", "rev-vdW-DF2": [0.58, 1.03, 1.8, 3.7, 5.0], "r²SCAN+rVV10": [0.64, 1.12, 0.9, 2.9, 4.3], "optB88-vdW": [0.53, 0.97, 2.5, 4.2, 5.5], "RPBE": [0.79, 1.3, -1.0, 1.3, 3.0], "bonds_at_the_saddle": "Hf–C 3.77 Å", "log10_prefactor": 12.8}, {"step": "(MeCp)* → cyclo[C(CH2)CHCHCHCH]* + H*", "times": "6", "rev-vdW-DF2": [-0.34, 1.12, 2.0, 3.8, 5.0], "r²SCAN+rVV10": [-0.68, 1.06, 2.6, 4.3, 5.5], "optB88-vdW": [-0.49, 1.11, 2.1, 3.9, 5.1], "RPBE": [-0.34, 1.29, 0.1, 2.2, 3.7], "bonds_at_the_saddle": "C–H 1.63 Å", "log10_prefactor": 13.6}, {"step": "cyclo[C(CH2)CHCHCHCH]* → cyclo[C(CH2)CHCHCHCH](g)", "times": "6", "rev-vdW-DF2": [3.27, 3.27, -17.0, -11.0, -6.8], "r²SCAN+rVV10": [3.9, 3.9, -23.7, -16.5, -11.5], "optB88-vdW": [3.44, 3.44, -18.8, -12.5, -8.1], "RPBE": [1.99, 1.99, -3.4, 0.2, 2.7], "log10_prefactor": 17.7}, {"step": "HfN* → HfN(s), as at a kink, with no saddle by assumption", "times": "3", "reaction_energy_eV": {"rev-vdW-DF2": -3.27, "r²SCAN+rVV10": -3.31, "optB88-vdW": -3.12, "RPBE": -2.89}}, {"step": "3 HfN(s) + N* → Hf3N4(s)", "reaction_energy_eV": {"rev-vdW-DF2": -1.29, "r²SCAN+rVV10": -1.35, "optB88-vdW": -1.24, "RPBE": -0.97}}, {"step": "2 H* → H2*", "times": "12", "rev-vdW-DF2": [0.57, 1.15, 0.9, 3.0, 4.5], "r²SCAN+rVV10": [0.92, 1.37, -1.5, 1.1, 2.9], "optB88-vdW": [0.73, 1.28, -0.5, 1.8, 3.5], "RPBE": [0.76, 1.35, -1.2, 1.3, 3.0], "bonds_at_the_saddle": "H–H 1.17 Å", "log10_prefactor": 13.1}, {"step": "H2* → H2(g)", "times": "12", "rev-vdW-DF2": [0.15, 0.15, 12.4, 12.5, 12.6], "r²SCAN+rVV10": [0.22, 0.22, 11.7, 11.9, 12.1], "optB88-vdW": [12.3, 12.5, 12.5], "RPBE": [-0.05, 0.0, 13.0, 13.1, 13.1], "log10_prefactor": 13.9}]}, {"dose": "NH3", "sum": "4 NH3(g) → 3 H2(g) + 2 NH2* + 2 NH*", "steps": [{"step": "NH3(g) → NH3*", "times": "4", "rev-vdW-DF2": [-1.07, 0.0, 5.3, 5.2, 5.2], "r²SCAN+rVV10": [-1.17, 0.0, 5.3, 5.2, 5.2], "optB88-vdW": [-1.11, 0.0, 5.3, 5.2, 5.2], "RPBE": [-0.59, 0.0, 5.3, 5.2, 5.2]}, {"step": "NH3* → NH2* + H*", "times": "6", "rev-vdW-DF2": [-0.43, 1.02, 2.7, 4.3, 5.4], "r²SCAN+rVV10": [-0.74, 0.99, 3.0, 4.5, 5.6], "optB88-vdW": [-0.59, 1.06, 2.3, 4.0, 5.2], "RPBE": [-0.46, 1.06, 2.2, 3.9, 5.1], "bonds_at_the_saddle": "N–H 1.46 Å", "log10_prefactor": 13.3}, {"step": "2 NH2* → NH3* + NH*", "times": "2", "rev-vdW-DF2": [1.08, 1.08, 3.5, 5.6, 7.1], "r²SCAN+rVV10": [1.15, 1.15, 2.7, 5.0, 6.6], "optB88-vdW": [1.06, 1.06, 3.7, 5.8, 7.3], "RPBE": [0.8, 0.8, 6.5, 8.1, 9.2], "bonds_at_the_saddle": "N–H 1.41 Å, N–H 1.25 Å", "log10_prefactor": 15.1}, {"step": "2 H* → H2*", "times": "3", "values": "as above"}, {"step": "H2* → H2(g)", "times": "3", "values": "as above"}]}]}, "competing_reactions": {"fastest_steps_of_each_reactant_and_ligand": {"Hf(CH3O)(MeCp)2(CH3)*": [{"step": "Hf(CH3O)(MeCp)2(CH3)* → Hf(CH3O)(MeCp)(CH3)* + (MeCp)*", "values": "as above"}, {"step": "Hf(CH3O)(MeCp)2(CH3)* → Hf(CH3O)(MeCp)2* + CH3*", "note": "Its top is the highest of several saddles.", "rev-vdW-DF2": [0.79, 3.4, 4.9, 6.0], "r²SCAN+rVV10": [-0.28, 0.76, 3.7, 5.2, 6.2], "optB88-vdW": [-0.18, 0.78, 3.5, 5.0, 6.1], "RPBE": [-0.3, 0.96, 1.6, 3.4, 4.7], "bonds_at_the_saddle": "Hf–C 4.08 Å", "log10_prefactor": 11.9}, {"step": "Hf(CH3O)(MeCp)2(CH3)* → Hf(CH3O)(MeCp)2(CH2)* + H*", "rev-vdW-DF2": [0.09, 1.1, 2.5, 4.3, 5.6], "r²SCAN+rVV10": [-0.13, 1.1, 2.5, 4.3, 5.6], "optB88-vdW": [-0.06, 1.07, 2.8, 4.6, 5.8], "RPBE": [-0.2, 1.16, 1.9, 3.8, 5.1], "bonds_at_the_saddle": "C–H 1.75 Å", "log10_prefactor": 14.0}, {"step": "Hf(CH3O)(MeCp)2(CH3)* → Hf(CH3O)(MeCp)2(CH3)(g)", "rev-vdW-DF2": [2.26, 2.26, -4.4, -0.2, 2.7], "r²SCAN+rVV10": [2.85, 2.85, -10.6, -5.3, -1.7], "optB88-vdW": [2.52, 2.52, -7.1, -2.5, 0.8], "RPBE": [-0.3, 0.0, 13.0, 13.1, 13.1], "log10_prefactor": 19.7}], "NH3*": [{"step": "NH3* + NH* → 2 NH2*", "rev-vdW-DF2": [-1.08, 0.0, 13.0, 13.1, 13.1], "r²SCAN+rVV10": [-1.15, 0.0, 13.0, 13.1, 13.1], "optB88-vdW": [-1.06, 0.0, 13.0, 13.1, 13.1], "RPBE": [-0.8, 0.0, 13.0, 13.1, 13.1], "bonds_at_the_saddle": "N–H 1.41 Å, N–H 1.25 Å", "log10_prefactor": 13.1}, {"step": "NH3* + N* → NH2* + NH*", "rev-vdW-DF2": [-1.4, 0.0, 13.0, 13.1, 13.1], "r²SCAN+rVV10": [-1.51, 0.0, 13.0, 13.1, 13.1], "optB88-vdW": [-1.45, 0.0, 13.0, 13.1, 13.1], "RPBE": [-1.52, 0.0, 13.0, 13.1, 13.1], "bonds_at_the_saddle": "N–H 1.44 Å, N–H 1.26 Å", "log10_prefactor": 13.1}, {"step": "NH3* + O* → NH2* + OH*", "rev-vdW-DF2": [-0.64, 0.0, 13.0, 13.1, 13.1], "r²SCAN+rVV10": [-0.71, 0.0, 13.0, 13.1, 13.1], "optB88-vdW": [-0.61, 0.0, 13.0, 13.1, 13.1], "RPBE": [-0.45, 0.0, 13.0, 13.1, 13.1], "bonds_at_the_saddle": "N–H 1.31 Å, H–O 1.24 Å", "log10_prefactor": 13.1}, {"step": "NH3* → NH3(g)", "rev-vdW-DF2": [1.07, 1.07, 4.5, 6.3, 7.5], "r²SCAN+rVV10": [1.17, 1.17, 3.4, 5.4, 6.7], "optB88-vdW": [1.11, 1.11, 4.1, 5.9, 7.2], "RPBE": [0.59, 0.59, 9.6, 10.5, 11.1], "log10_prefactor": 15.7}, {"step": "NH3* → NH2* + H*", "values": "as above"}], "CH3*": [{"step": "CH3* → CH2* + H*", "values": "as above"}, {"step": "CH3* → CH3(g)", "rev-vdW-DF2": [2.48, 2.48, -10.1, -5.7, -2.7], "r²SCAN+rVV10": [2.57, 2.57, -11.0, -6.5, -3.3], "optB88-vdW": [2.55, 2.55, -10.9, -6.4, -3.2], "RPBE": [2.18, 2.18, -6.9, -3.1, -0.4], "log10_prefactor": 16.1}], "(MeCp)*": [{"step": "(MeCp)* → cyclo[C(CH2)CHCHCHCH]* + H*", "values": "as above"}], "CH3O*": [{"step": "CH3O* + NH3* → CH3OH* + NH2*", "rev-vdW-DF2": [0.95, 1.03, 1.0, 2.8, 4.1], "r²SCAN+rVV10": [0.97, 1.04, 0.8, 2.6, 4.0], "optB88-vdW": [0.97, 1.02, 0.8, 2.7, 4.0], "RPBE": [1.13, 1.13, -0.9, 1.3, 2.8], "bonds_at_the_saddle": "N–H 3.86 Å, O–H 0.97 Å", "log10_prefactor": 11.9}, {"step": "CH3O* → HCHO* + H*", "values": "as above"}, {"step": "CH3O* → CH3* + O*", "rev-vdW-DF2": [-0.44, 1.99, -8.1, -4.5, -2.0], "r²SCAN+rVV10": [-0.76, 2.04, -8.6, -5.0, -2.4], "optB88-vdW": [-0.63, 1.93, -7.4, -4.0, -1.6], "RPBE": [-0.71, 2.11, -9.4, -5.6, -3.0], "bonds_at_the_saddle": "C–O 1.96 Å", "log10_prefactor": 13.0}]}, "the_precursor_alone": {"about": "One dose and purge of the precursor on the clean face at 400 °C, in rev-vdW-DF2's simulation.", "gases_given_off_less_taken_up_per_nm2": {"H2(g)": 8.9, "cyclo[C(CH2)CHCHCHCH](g)": 3.5, "Hf(CH3O)(MeCp)2(CH3)(g)": -3.0, "CO(g)": 3.0, "C2H4(g)": 1.3, "CH3(g)": 0.39, "CH4(g)": 0.033}, "left_on_each_nm2": {"Hf*": 2.9, "cyclo[C(CH2)CHCHCHCH]*": 2.5}, "one_of_its_routes": "Hf(CH3O)(MeCp)2(CH3)(g) → Hf* + 2 cyclo[C(CH2)CHCHCHCH](g) + 1/2 C2H4(g) + CO(g) + 3 H2(g)", "steps": [{"step": "Hf(CH3O)(MeCp)2(CH3)(g) → Hf(CH3O)(MeCp)2(CH3)*", "values": "as above"}, {"step": "Hf(CH3O)(MeCp)2(CH3)* → Hf(CH3O)(MeCp)(CH3)* + (MeCp)*", "values": "as above"}, {"step": "Hf(CH3O)(MeCp)(CH3)* → Hf(MeCp)(CH3)* + CH3O*", "values": "as above"}, {"step": "Hf(MeCp)(CH3)* → Hf(MeCp)* + CH3*", "values": "as above"}, {"step": "Hf(MeCp)* → Hf(cyclo[C(CH2)CHCHCHCH])* + H*", "rev-vdW-DF2": [-0.35, 0.79, 5.7, 6.9, 7.8], "r²SCAN+rVV10": [-0.5, 0.92, 4.3, 5.7, 6.8], "optB88-vdW": [-0.42, 0.84, 5.1, 6.4, 7.4], "RPBE": [-0.13, 0.98, 3.7, 5.2, 6.3], "bonds_at_the_saddle": "C–H 1.44 Å", "log10_prefactor": 13.8}, {"step": "Hf(cyclo[C(CH2)CHCHCHCH])* → Hf* + cyclo[C(CH2)CHCHCHCH]*", "note": "Its top is the highest of several saddles.", "rev-vdW-DF2": [1.19, 1.75, -5.2, -2.0, 0.2], "r²SCAN+rVV10": [1.0, 1.62, -3.8, -0.9, 1.1], "optB88-vdW": [0.99, 1.56, -3.2, -0.4, 1.6], "RPBE": [1.6, 2.13, -9.2, -5.4, -2.7], "bonds_at_the_saddle": "Hf–C 3.29 Å", "log10_prefactor": 13.4}, {"step": "(MeCp)* → cyclo[C(CH2)CHCHCHCH]* + H*", "values": "as above"}, {"step": "cyclo[C(CH2)CHCHCHCH]* → cyclo[C(CH2)CHCHCHCH](g)", "times": "2", "values": "as above"}, {"step": "CH3O* → HCHO* + H*", "values": "as above"}, {"step": "HCHO* → HCO* + H*", "values": "as above"}, {"step": "HCO* → CO* + H*", "values": "as above"}, {"step": "CO* → CO(g)", "values": "as above"}, {"step": "CH3* → CH2* + H*", "values": "as above"}, {"step": "2 CH2* → C2H4*", "times": "1/2", "values": "as above"}, {"step": "C2H4* → C2H4(g)", "times": "1/2", "values": "as above"}, {"step": "2 H* → H2*", "times": "3", "values": "as above"}, {"step": "H2* → H2(g)", "times": "3", "values": "as above"}]}, "by_thermodynamics": {"about": "Each reactant's most favourable overall reaction by itself or with the film, whatever its rate, among the calculated solids and this network's gases, by rev-vdW-DF2's free energy at 300 °C.", "Hf(CH3O)(MeCp)2(CH3)": {"reaction": "Hf(CH3O)(MeCp)2(CH3)(g) → 1/2 HfO2(s) + 1/2 HfC(s) + 17/2 C(s) + 5 CH4(g)", "electronic energy, and free energy at 200, 300 and 400 °C with each gas at 1 bar, in eV": {"rev-vdW-DF2": [-6.5, -8.83, -9.25, -9.66], "r²SCAN+rVV10": [-6.78, -9.12, -9.54, -9.95], "optB88-vdW": [-6.64, -8.98, -9.4, -9.8], "RPBE": [-5.57, -7.91, -8.33, -8.73]}, "agreement": "The functionals agree on the sign at 300 °C, where they differ by up to 1.21 eV, or 13% of its mean size."}, "NH3": {"reaction": "3 HfN(s) + NH3(g) → Hf3N4(s) + 3/2 H2(g)", "electronic energy, and free energy at 200, 300 and 400 °C with each gas at 1 bar, in eV": {"rev-vdW-DF2": [-0.07, -0.45, -0.47, -0.5], "r²SCAN+rVV10": [-0.35, -0.73, -0.75, -0.77], "optB88-vdW": [-0.27, -0.65, -0.67, -0.69], "RPBE": [0.44, 0.06, 0.04, 0.02]}, "agreement": "The functionals disagree on the sign at 300 °C, where they differ by up to 0.79 eV, or 164% of its mean size."}}, "decomposition_in_the_gas": {"method": "Single points in Gaussian bases in our DFT code, on PBE0-D3(BJ) structures, for the single steps that a search with the learned potential OrbMol-v2 found likeliest. Saddles have transition-state theory's rates, and bonds that break without one a ceiling, from rejoining at every collision. The rates are for 10 Pa of the vapour in 100 Pa of N2, and are forward ones alone, so less is lost where the products rejoin. Surfaces, chains and routes of several steps aren't counted, and can be far faster. Against 5 measured rates of silanes' and aluminium alkyls' eliminations at high pressure, the rates were off by a mean factor of 18.1 in ωB97M-V, 19.8 in PBE0-D3(BJ) and 86.0 in r²SCAN-D4. As free-energy barriers, in ωB97M-V, 8 differences between them of over 0.2 eV (0.68 on average) were 29% off, and 100% had the right sign. So ωB97M-V missed our pass mark (tenfold, with differences under 50% off and 85% right in sign). No transition metal's rate was checked, nor the slowing at low pressure. These rates aren't in the simulation.", "Hf(CH3O)(MeCp)2(CH3)": {"fastest_at_400_°C": "Hf(CH3O)(MeCp)2(CH3) → Hf(HCHO)(MeCp)2 + CH4", "log10 of the calculated channels' forward rate per second at 200, 300 and 400 °C": {"ωB97M-V": [-6.5, -3.2, -0.9], "PBE0-D3(BJ)": [-4.5, -1.6, 0.5], "r²SCAN-D4": [-4.0, -1.2, 0.8], "ωB97M(2)": [-5.5, -2.4, -0.2]}}, "NH3": {"fastest_at_400_°C": "NH3 → NH2 + H", "log10 of a ceiling on the calculated channels' forward rate per second at 200, 300 and 400 °C": {"ωB97M-V": [-38.2, -29.6, -23.6], "PBE0-D3(BJ)": [-36.8, -28.6, -22.7], "r²SCAN-D4": [-36.3, -28.1, -22.3], "ωB97M(2)": [-38.4, -29.8, -23.8], "CCSD(T)": [-37.9, -29.4, -23.5]}}}}, "simulated_growth": {"about": "Simulated every 25 °C. Growth is the metal's atoms a nm² in the last cycle, and counts from 0.15. It's unlimited, as in chemical vapour deposition, if it's over 30 or if a dose of the precursor by itself still deposits over a quarter as much after 200 to 1,900 s of it, on the shared steps, which lack any traps or routes that this cycle's add. That deposit may then still be changing, by tenfold or more. What one reactant deposits otherwise is named at about that share, and etching is a net loss of the metal. Such rates assume an endless supply of gas. Self-limited growth needn't be saturated, since the cycle may clear the residues that stop a reactant by itself. A window is where growth is self-limited, the metal's share of the deposit is within 9 at.% of the film's, the precursor doesn't go on depositing with its residues, and no foreign solid is named. One is named only if it's favoured at the end of every dose (in unlimited growth, of the precursor's), among the elements and the incomplete set of compounds, nearly all binary, that were calculated. The face also has to hold over one atom a nm² of each of its foreign elements, even if only in whole ligands, so a solid may be favoured within a window too. Of several, the one that gains most for each of its atoms is named, though another may be more stable. Here a deposit with over 7 N for 6 Hf is off the film's composition too, since Hf3N4 would otherwise count as HfN. All four functionals put every checked deposition from a halide, a carbonyl or RuO4 too far uphill, by about half of its enthalpy's mean size, so a lack of growth, or etching, may be false even where they agree.", "doubt": "On a nitride the model has only some of the states through which a real cycle may run, and the metal has to lose its halogens and organic ligands before it joins the film. That can decide the outcome, so a lack of growth may be false. In rev-vdW-DF2 a deposit of another composition grows at 325 to 650 °C, which doesn't count as the film. At 325 °C the solids gain 1.3 N for each Hf. Any metal from the precursor by itself grows at this compound face's rates, though it would soon cover the face, so such growth may be false. As the precursor lands, a ligand already lets go of much of its hold on the metal, so its binding includes that, and its first barriers aren't those of the whole molecule. Whether a search finds such a form is partly chance, and can make similar precursors' binding differ by over 2 eV. The precursor's carbon has no sink in the model's main runs, so any that stays shuts the face, and limits the growth by assumption. A lack of deposition by the precursor alone, or a window's upper end, is therefore no sign that it's stable. In the other limit, if its carbon can also become graphite with no barrier, which may be too easy, the precursor alone first goes on depositing at 325 °C in rev-vdW-DF2. Only bare C atoms and chains become graphite, so any other fragments can jam the face, and delay that by over 100 K. Near or below the simulated amounts of NH2*, DFT's layers rebuild the face or react, so their saturation is unsure, and a real face may go on reacting.", "rev-vdW-DF2": {"outcomes": {"50 °C": "no growth of HfN", "75 to 300 °C": "no growth of HfN, with solid C favoured", "325 to 525 °C": "unlimited growth, off the film's composition, with solid C favoured", "550 to 650 °C": "unlimited growth, off the film's composition, with solid HfC favoured"}, "°C": [100, 150, 200, 250, 300, 350, 400], "Hf in a cycle": [0, 0, 0, 0.0094, 0.088, 0.57, 2.1], "N in a cycle": [0, 0, 0, 0.013, 0.12, 0.77, 2.8], "Hf from the precursor alone, with no sink for its carbon": [0, 0, 0, 0, 0.042, 0.46, 2.1], "Hf from the precursor alone, if its residues can form solids, and its carbon graphite, with no barrier": [0, 0, 0, 0, 0.043, 0.46, 2.1], "C left in broken ligands by its first dose": [4.4, 6.5, 6.5, 7.0, 11, 16, 16], "at_300_°C_where_the_cycles_give_no_growth": {"left_on_each_nm2": {"cyclo[C(CH2)CHCHCHCH]*": 2.6, "NH2*": 2.3, "NH*": 1.8}, "most_limiting_step": "cyclo[C(CH2)CHCHCHCH]* → cyclo[C(CH2)CHCHCHCH](g), in the dose and purge of Hf(CH3O)(MeCp)2(CH3). Its barrier on the bare face is 3.27 eV. Made ten times faster both ways, it raises the growth a few cycles later from 0.088 to 0.24, the most of 26 tried that pile up no residue. Over the last 20 of 200 more cycles the mean growth is 0.24 with that haste, and 0.088 without."}}, "r²SCAN+rVV10": {"outcomes": {"50 to 75 °C": "no growth of HfN", "100 to 350 °C": "no growth of HfN, with solid C favoured", "375 to 500 °C": "unlimited growth, off the film's composition, with solid C favoured", "525 to 600 °C": "unlimited growth, off the film's composition, with solid HfC favoured; a dose converts or removes nearly all of the main solid within reach, so the amounts may depend on that assumed depth", "625 to 650 °C": "unlimited growth, off the film's composition, with solid HfC favoured"}, "°C": [100, 150, 200, 250, 300, 350, 400], "Hf in a cycle": [0, 0, 0, 0, 0.0095, 0.065, 0.43], "N in a cycle": [0, 0, 0, 0, 0.013, 0.086, 0.58], "Hf from the precursor alone, with no sink for its carbon": [0, 0, 0, 0, 0, 0.069, 0.45], "Hf from the precursor alone, if its residues can form solids, and its carbon graphite, with no barrier": [0, 0, 0, 0, 0, 0.069, 0.46], "C left in broken ligands by its first dose": [6.4, 6.6, 6.6, 7.2, 13, 15, 16], "at_350_°C_where_the_cycles_give_no_growth": {"left_on_each_nm2": {"NH*": 4.1, "cyclo[C(CH2)CHCHCHCH]*": 2.6, "NH2*": 1.6, "H*": 0.12}, "most_limiting_step": "cyclo[C(CH2)CHCHCHCH]* → cyclo[C(CH2)CHCHCHCH](g), in the dose and purge of Hf(CH3O)(MeCp)2(CH3). Its barrier on the bare face is 3.90 eV. Made ten times faster both ways, it raises the growth a few cycles later from 0.065 to 0.18, the most of 25 tried that pile up no residue. Over the last 20 of 200 more cycles the mean growth is 0.18 with that haste, and 0.065 without."}}, "optB88-vdW": {"outcomes": {"50 °C": "no growth of HfN", "75 to 300 °C": "no growth of HfN, with solid C favoured", "325 to 475 °C": "unlimited growth, off the film's composition, with solid C favoured", "500 to 650 °C": "unlimited growth, off the film's composition, with solid HfC favoured"}, "°C": [100, 150, 200, 250, 300, 350, 400], "Hf in a cycle": [0, 0, 0, 0.0094, 0.083, 0.74, 3.5], "N in a cycle": [0, 0, 0, 0.013, 0.11, 0.99, 4.7], "Hf from the precursor alone, with no sink for its carbon": [0, 0, 0, 0, 0.08, 0.74, 3.5], "Hf from the precursor alone, if its residues can form solids, and its carbon graphite, with no barrier": [0, 0, 0, 0, 0.08, 0.74, 3.5], "C left in broken ligands by its first dose": [5.1, 6.5, 6.6, 7.8, 15, 16, 15], "at_300_°C_where_the_cycles_give_no_growth": {"left_on_each_nm2": {"NH*": 3.5, "cyclo[C(CH2)CHCHCHCH]*": 2.6, "NH2*": 2.4, "H*": 0.078}, "most_limiting_step": "cyclo[C(CH2)CHCHCHCH]* → cyclo[C(CH2)CHCHCHCH](g), in the dose and purge of Hf(CH3O)(MeCp)2(CH3). Its barrier on the bare face is 3.44 eV. Made ten times faster both ways, it raises the growth a few cycles later from 0.083 to 0.23, the most of 25 tried that pile up no residue. Over the last 20 of 200 more cycles the mean growth is 0.23 with that haste, and 0.083 without."}}, "RPBE": {"outcomes": {"50 to 650 °C": "no growth of HfN"}, "°C": [100, 150, 200, 250, 300, 350, 400], "Hf in a cycle": [0, 0, 0, 0, 0, 0, 0], "N in a cycle": [0, 0.017, 0, 0, 0, 0, 0], "Hf from the precursor alone, with no sink for its carbon": [0, 0, 0, 0, 0, 0, 0], "Hf from the precursor alone, if its residues can form solids, and its carbon graphite, with no barrier": [0, 0, 0, 0, 0, 0, 0], "C left in broken ligands by its first dose": [0, 0, 0, 0, 0, 0, 0], "at_400_°C_where_the_cycles_give_no_growth": {"left_on_each_nm2": {"NH*": 0.51}, "most_limiting_step": "Hf(CH3O)(MeCp)2(CH3)* → Hf(CH3O)(MeCp)(CH3)* + (MeCp)*, in the dose and purge of Hf(CH3O)(MeCp)2(CH3). Its barrier on the bare face is 0.24 eV. Made ten times faster both ways, it raises the growth a few cycles later from 3.1e-06 to 2.7e-05, the most of 32 tried that pile up no residue. Over the last 20 of 200 more cycles the mean growth is 2.7e-05 with that haste, and 3.1e-06 without."}}, "rev-vdW-DF2, if every adsorbate crowds every other": {"50 to 175 °C": "no growth of HfN", "200 to 250 °C": "no growth of HfN, with solid C favoured", "275 °C": "no growth of HfN, with solid HfO2 favoured", "300 to 350 °C": "self-limited growth, off the film's composition, with solid HfO2 favoured", "375 to 400 °C": "unlimited growth, off the film's composition, with solid C favoured", "425 °C": "unlimited growth, off the film's composition, with solid C favoured; a dose converts or removes nearly all of the main solid within reach, so the amounts may depend on that assumed depth", "450 to 525 °C": "unlimited growth, off the film's composition, with solid C favoured", "550 °C": "unlimited growth, off the film's composition, with solid HfC favoured", "575 to 650 °C": "unlimited growth, off the film's composition, with solid HfC favoured; the precursor by itself deposits more if its residues can form HfO2"}}, "one_simulated_cycle": {"about": "Cycle 20 of rev-vdW-DF2's simulation at 325 °C, on each nm². Only the largest amounts are given.", "doses": [{"dose": "Hf(CH3O)(MeCp)2(CH3)", "gases_given_off_less_taken_up": {"NH3(g)": 0.63, "H2(g)": 0.59, "cyclo[C(CH2)CHCHCHCH](g)": 0.49, "Hf(CH3O)(MeCp)2(CH3)(g)": -0.25, "CO(g)": 0.25, "C2H4(g)": 0.11, "N2(g)": 0.064}, "left_after_its_purge": {"cyclo[C(CH2)CHCHCHCH]*": 2.6, "NH*": 0.2, "NH2*": 0.083}, "change_in_solids": {"Hf3N4(s)": 0.082}}, {"dose": "NH3", "gases_given_off_less_taken_up": {"H2(g)": 5.7, "NH3(g)": -4.3, "N2(g)": 1.6}, "left_after_its_purge": {"cyclo[C(CH2)CHCHCHCH]*": 2.6, "NH*": 0.79, "NH2*": 0.57}, "change_in_solids": {}}]}, "simulated_window_up_to_400_°C": {"rev-vdW-DF2": "none", "r²SCAN+rVV10": "none", "optB88-vdW": "none", "RPBE": "none", "agreement": "No functional has one.", "rev-vdW-DF2, if every adsorbate crowds every other": "none", "rev-vdW-DF2, if the steps whose tops weren't found have no barrier": "none"}}